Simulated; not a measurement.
{"formula": "Bi2Se3", "space_group": "P2_1/m", "property": "effective masses", "method": {"name": "r²SCAN+rVV10 without spin–orbit coupling or phonons, as the bare bands' conductivity masses, averaged over each edge's carriers at 300 K", "program": "The DFT code and BoltzTraP2 26.3.1"}, "notes": ["A carrier's mass is the harmonic mean over directions.", "The distance to the next band is the least at one k-point, among the states within 0.1 eV of the edge.", "Spin–orbit coupling on its heavy atoms can change the masses markedly.", "Coordinates of k are in the reciprocal axes of the conventional cell.", "The remaining notes are on the crystal's structure and ground state.", "The ground state's two gaps alone don't show whether spin–orbit coupling has inverted the bands.", "Without spin–orbit coupling, the gap in r²SCAN+rVV10 of a compound of Pb, Bi or Po can be far wider than the real one, as it is in PbTe and Bi₂Te₃.", "With spin–orbit coupling a gap in r²SCAN+rVV10 is usually too narrow, unless the bands are inverted, so it needn't be nearer the real one than the gap without."], "caution": "Some of these results are doubtful; see the notes after them.", "structure": {"cell": {"a": 7.186, "b": 4.129, "c": 10.518, "beta": 99.43}, "sites": [["Bi", "2e", 0.1417, 0.25, 0.1412], ["Bi", "2e", 0.2668, 0.25, 0.5168], ["Se", "2e", 0.5306, 0.25, 0.3313], ["Se", "2e", 0.7614, 0.25, 0.0248], ["Se", "2e", 0.9483, 0.25, 0.6626]], "relaxed_in": "r²SCAN+rVV10", "starting_structure": "a calculated one from the Open Quantum Materials Database"}, "values": {"electron_mass_mₑ": 0.2, "electron_masses_by_direction_mₑ": {"along b": 0.13, "at 2° from the normal to the bc plane": 0.21, "at 2° from c": 0.34}, "electron_density_of_states_mass_mₑ": 0.21, "effective_density_of_conduction_states_at_300_K_per_cm3": 2.4e+18, "conduction_bottom_at": "Γ", "distance_to_the_next_conduction_band_eV": 0.57, "hole_mass_mₑ": 0.99, "hole_masses_by_direction_mₑ": {"along b": 0.63, "along a": 0.8, "normal to the ab plane": 5.1}, "hole_density_of_states_mass_mₑ": 2.2, "effective_density_of_valence_states_at_300_K_per_cm3": 8.3e+19, "valence_top_at": "near k = (0, 0.27, 0)", "distance_to_the_next_valence_band_eV": 0.25}, "measured": ["Measured on Bi2Se3 (R-3m): electron mass 0.155 m_e.", "Measured on Bi2Se3 (R-3m): electron mass 0.145 m_e (in the basal plane, 10 K, terahertz Kerr angle and reflectance in magnetic field).", "Measured on Bi2Se3 (rhombohedral, R-3m): electron mass 0.123 m_e (in the basal plane, temperature dependence of Shubnikov-de Haas oscillations).", "Measured on Bi2Se3 (rhombohedral tetradymite type, R-3m): electron mass 0.19 m_e (in the basal plane, ARPES).", "Measured on Bi2Se3 (R-3m): hole mass 0.25 m_e (cyclotron mass, B perpendicular to c).", "Measured on Bi2Se3 (R-3m): hole mass 0.24 m_e (in the basal plane, magneto-transport).", "Measured on Bi2Se3 (R-3m): hole mass 0.12 m_e.", "Measured on Bi2Se3 (R-3m): hole mass 0.125 m_e."], "ground_state": {"method": "r²SCAN+rVV10", "program": "dft", "energy_above_hull_meV_per_atom": 36, "magnetic_order": "none"}, "notes_on_the_results": {"notes": ["The remaining notes are on the crystal's structure and ground state.", "The crystal lies 36 meV per atom above another structure of this formula, a measured one (COD 9011965) in space group R-3m."], "on_the_method": {"known_error": "Spin–orbit coupling takes much of this crystal's gap, so these masses can be far off, which our tests don't cover."}}, "run_times": {"this_property": ["r²SCAN+rVV10 single point with band energies, 6 runs (10 atoms, 80 k-points): from 11 s (bands at 52 k-points) to 32 s (bands at 320 k-points) on 16 vCPUs (AMD EPYC), summing to 2.3 min.", "r²SCAN+rVV10 single point with band energies (10 atoms, 80 k-points, bands at 1 k-point): 16 s on 4 vCPUs (AMD EPYC).", "BoltzTraP2, band interpolation and Boltzmann transport (10 atoms, 3 bands, 828 irreducible k-points): 23 s on 4 vCPUs (Intel Xeon).", "Together these used 40 vCPU-minutes."]}}